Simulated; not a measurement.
{"formula": "YN", "space_group": "Fm-3m", "property": "point defect", "of": {"defect": "Mg on Y's site"}, "method": {"name": "r²SCAN supercell at one k-point, searched from several starting structures in PBEsol, corrected for its size, and set against HSE06's band edges", "program": "VASP 6.6.1, with our DFT code for the band edges and the permittivity, and pydefect 0.10.1 for the correction", "known_error": "Twenty-four acceptors' levels were 0.26 eV from measured ones on average, and mostly too deep; formation energies were 0.5 eV off for Schottky and Frenkel pairs, nearly all in halides, and a like calculation of neutral oxygen vacancies was 0.8 eV off."}, "notes": ["Charges from +1 to −1 were calculated, in a supercell of 54 atoms whose images lie 10.4 Å apart. There, at one mean-value k-point, away from Γ, VASP relaxed eight defect structures with PBEsol, and then, with r²SCAN, the best at each charge that the defect held. A relaxation stops, often at its first step in the second functional, once it is predicted to gain under 4 meV more in the first or 8 meV in the second, and that gain is counted. One that runs out of steps may have up to 50 meV left. The size correction (after Kumagai and Oba) uses a static permittivity of 79.", "N₂ is taken as no richer than at 1000 K and 1 bar, and all else is at 0 K.", "Only the nearest neighbours are listed, so longer bonds may be left out."], "caution": "Some of these results are doubtful; see the notes after them.", "structure": {"cell": {"a": 4.896}, "sites": [["Y", "4a", 0, 0, 0], ["N", "4b", 0.5, 0.5, 0.5]], "relaxed_in": "r²SCAN", "starting_structure": "a measured one from the Crystallography Open Database"}, "values": {"host_band_gap_eV": 1.1, "stable_charges": [0, -1], "transition_levels": [{"charges": "0/-1", "above_valence_band_eV": 0.0, "below_conduction_band_eV": 1.1, "kind": "shallow acceptor"}], "formation_energy_with_fermi_level_at_valence_band_top_eV": {"0": 2.13, "-1": 2.13}, "formation_energy_with_fermi_level_in_mid_gap_eV": 1.58, "growth_for_these_energies": {"favours_the_defect": "most", "chemical_potentials_from_elements_at_0_K_eV": {"Mg": -0.85, "Y": -2.89}, "in_equilibrium_with": ["N₂ gas at 1000 K and 1 bar", "solid Mg₃N₂ from the Materials Project"]}}, "ground_state": {"method": "r²SCAN", "program": "our DFT code", "energy_above_hull_meV_per_atom": 0, "magnetic_order": "none"}, "notes_on_the_results": {"notes": ["Aligned by the mean electrostatic potential, HSE06's valence-band top lies 0.49 eV below r²SCAN's, and its conduction-band bottom 0.02 eV above r²SCAN's, whose gap is 0.59 eV with the supercell's settings. Unless it is said below, a deep level stays put while those edges move, so its depth changes by that edge's shift.", "The level (0/−1) is shallow: no deeper state of its hole was found by a search that began in PBEsol, and a hydrogen-like model with a calculated band mass of 0.61 free-electron masses binds it by under 0.01 eV.", "At a charge of −1, it has 6 N at 2.47 to 2.50 Å, where Y had 6 N at 2.45 Å.", "With the Fermi level at the valence-band top, the formation energy is 3.78 eV at a charge of +1. By these runs that charge is never stable, and in a larger cell the defect may not keep it.", "The remaining notes are on the crystal's structure and ground state.", "At its size, the gap in r²SCAN is typically 20 to 40% too narrow, by our tests, and can be under half the real one."]}, "run_times": {"this_property": ["Our DFT code, r²SCAN single point (2 atoms, 7×7×7 k-mesh): 4 s on 4 vCPUs (AMD EPYC).", "Our DFT code, HSE06 single point (2 atoms, 8×8×8 k-mesh): 4 s on 16 vCPUs (AMD EPYC).", "Our DFT code, r²SCAN single point with band energies (2 atoms, 9×9×9 k-mesh, bands at 4 k-points): 7 s on 4 vCPUs (Intel Xeon).", "Our DFT code, r²SCAN DFPT Γ-point phonons, permittivity and Born charges with their ground state (2 atoms, 9×9×9 k-mesh, 15×15×15 k-mesh for the density and further k-points of its own for the field's response): 22 s on 4 vCPUs (Intel Xeon).", "pydefect, finite-size charge corrections, 8 runs: 2 s each on 4 vCPUs, summing to 16 s.", "Its runs, timed or not, include those on the perfect crystal, and any on an element, but not those behind its hull of competing phases."]}}